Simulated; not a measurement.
{"step": "cyclo[C(CH2CH3)(O)CHCHCHCH]* → CH3CH2C(O)CHCHCHCH*", "face": "Ir(111)", "about": "Part of a network of reactions for the thermal atomic layer deposition of Ir on itself. The slab was cut from the crystal at rev-vdW-DF2's lattice (a = 3.859 Å), and is 11.1 Å thick, with its lowest 67% of atoms held. In rev-vdW-DF2's tests of this slab with Cl, CO and an adatom, a finer k-mesh than the energies' moved an energy of adsorption by up to 0.02 eV (1.0%), a wider cell (where the site was the same) by 0.05 eV (2.3%), and more held layers by 0.06 eV (2.9%), where the percentages are of those energies' mean size.", "method": "Plane-wave PAW DFT in our DFT code. rev-vdW-DF2 made the structures and vibrations, from starts that learned potentials proposed, and r²SCAN+rVV10, optB88-vdW and RPBE are single points on those structures. optB88-vdW is close kin to rev-vdW-DF2, so their agreement shows little, and RPBE has no dispersion, so it binds large fragments too weakly. A star marks what is adsorbed. Each fragment is alone in its cell on a clean face, where a film that grows is crowded and rough. Energies are electronic, with no zero-point energy unless they say so. The slab is Ir96, with its lowest 64 atoms held, in a cell of 1.03 nm² by 30 Å, with a dipole correction. Its k-mesh is 2×2 shifted for structures and 3×3 shifted for energies, which are extrapolated from a Gaussian smearing of 0.2 eV. Each energy had a search for lower electronic states. rev-vdW-DF2's also tested for a magnet, and the other methods have spin only where it found one. Wavenumbers are with the slab held still, so by the reduced mass the stretch of a bond to one of its atoms is too low, by up to about half where that atom is much the lighter. Reactants and products are each at their lowest found, and apart, from runs that aren't among those timed here. Atoms count as bonded within 1.22 times the sum of their covalent radii plus 0.1 Å, and hollows of different stacking aren't told apart.", "search": "The learned potential PET-MAD began 18 scans and 40 guesses with the bonds half made, and refined the lowest, which it also tried at 24 other places. Another learned potential climbed from 32 copies of the lowest tops. DFT tried 2 of the lowest paths, and a lower one may exist. Moves between sites and conformers are taken to be faster than the step. One calculator jumped between all these structures, which is the likely cause of any warning on its trajectory's energy.", "known_errors": ["Against 15 barriers of small molecules on Ru, Rh, Ir and NiAl, derived from measurements (three are those of functionals that match molecular beams, one of them RPBE), the mean absolute error was 0.41 eV (46% of the mean size) in rev-vdW-DF2, 0.50 (55%) in r²SCAN+rVV10, 0.35 (39%) in optB88-vdW and 0.16 (18%) in RPBE. On average rev-vdW-DF2 put the 7 from the gas 0.56 eV (77%) too low, the 5 splittings on the surface 0.29 eV (31%) too low and the 3 recombinations 0.28 eV (22%) too high. In rev-vdW-DF2, 29 differences between them of over 0.2 eV (0.87 on average) were 58% off, and 86% had the right sign. So rev-vdW-DF2 missed our pass mark (0.2 eV and 25%, with differences under 50% off and 85% right in sign). RPBE met it. Trends between faces are barely tested. No measured case had a halogen, a precursor or a large ligand, or was on Mo or a silicide.", "A random 162 steps were searched again on PET-MAD alone, about three times as hard and from another seed. In rev-vdW-DF2 its top was over 0.1 eV lower (about 14% of a typical barrier) in 24, and that much higher in 11. Only 10 of the lower ones were converged saddles that lead to the products, and those were at most 0.5 eV lower.", "As a test of the program alone, VASP made r²SCAN+rVV10 single points on the same structures for 1099 steps of smaller fragments without spin. Its barriers differed from our DFT code's by a mean 0.004 eV (0.6% of their mean size), and by at most 0.03."], "outcome": "The top is a saddle that was converged on DFT's forces, with a negative curvature along its mode. DFT relaxations from its two sides gave the structures before and after it. Those could stop at 0.05 eV/Å, so either may be a shelf and no true minimum.", "top_above_the_reactants_eV": {"rev-vdW-DF2": 0.74, "r²SCAN+rVV10": 0.74, "optB88-vdW": 0.74, "RPBE": 0.75, "range": "0.01 eV, 1% of their mean size (0.00 eV without RPBE)"}, "reaction_energy_eV": {"rev-vdW-DF2": -0.16, "r²SCAN+rVV10": -0.29, "optB88-vdW": -0.16, "RPBE": -0.16, "range": "0.13 eV, 68% of their mean size (0.13 eV without RPBE)", "signs": "agree"}, "rates": {"about": "By transition-state theory, at kT/h over the highest in free energy of the top and the two sides, with no tunnelling, diffusion or count of equivalent paths. Where two fragments meet, a constant is per site, and is to be multiplied by both coverages. The adsorbate's atoms vibrate harmonically on a rigid slab, with imaginary modes and those under 50 cm⁻¹ raised to that, which understates the entropy of what is loosely bound.", "°C": [200, 300, 400], "forward": {"rev-vdW-DF2_zero_point_change_to_the_top_eV": -0.08, "rev-vdW-DF2_prefactor_over_the_top_at_300_°C_per_s": "1.9e+13", "log10_rate_constant_per_s": {"rev-vdW-DF2": [6.1, 7.4, 8.4], "r²SCAN+rVV10": [6.1, 7.4, 8.4], "optB88-vdW": [6.2, 7.5, 8.4], "RPBE": [6.0, 7.4, 8.3], "range": [0.2, 0.1, 0.1], "range_without_RPBE": [0.1, 0.1, 0.0]}}, "backward": {"rev-vdW-DF2_zero_point_change_to_the_top_eV": -0.01, "rev-vdW-DF2_prefactor_over_the_top_at_300_°C_per_s": "3.5e+12", "log10_rate_constant_per_s": {"rev-vdW-DF2": [3.1, 4.8, 5.9], "r²SCAN+rVV10": [1.7, 3.6, 4.9], "optB88-vdW": [3.2, 4.8, 6.0], "RPBE": [3.0, 4.7, 5.9], "range": [1.5, 1.2, 1.1], "range_without_RPBE": [1.5, 1.2, 1.1]}}}, "in_rev-vdW-DF2": {"apart": {"cyclo[C(CH2CH3)(O)CHCHCHCH]*": "O to 1 Ir; C to 1 Ir (×4)", "CH3CH2C(O)CHCHCHCH*": "C to 2 Ir; C to 1 Ir (×3); O to 1 Ir"}, "along_the_path": {"before": {"eV_against_the_top_on_the_structures_mesh": -0.68, "parting_C8–C10_Å": 1.57, "bonded": "O to 1 Ir; C to 1 Ir (×4)"}, "top": {"eV_against_the_top_on_the_structures_mesh": 0.0, "parting_C8–C10_Å": 2.19, "bonded": "O to 1 Ir; C to 1 Ir (×4)"}, "after": {"eV_against_the_top_on_the_structures_mesh": -0.56, "parting_C8–C10_Å": 3.15, "bonded": "O to 1 Ir; C to 2 Ir; C to 1 Ir (×3)"}}, "at_the_top": {"bonds_to_the_slab_Å": {"O9–Ir(s)": [2.06], "C10–Ir(s)": [2.0], "C12–Ir(s)": [2.16], "C14–Ir(s)": [2.28], "C16–Ir(s)": [2.13]}, "own_bonds_Å": {"C1–C5": 1.53, "C5–C8": 1.52, "C8–O9": 1.3, "C10–C12": 1.48, "C12–C14": 1.48, "C8–C16": 1.5, "C14–C16": 1.43}, "bader_charge_e": -0.43, "bader_charges_e": {"C1": 0.04, "C5": 0.05, "C8": 0.72, "O9": -1.03, "C10": -0.2, "C12": -0.08, "C14": -0.07, "C16": -0.09}, "work_function_eV": {"clean": 5.75, "with_it": 4.48}, "d_band_centre_of_the_bonded_atoms_when_clean_eV": -2.13, "largest_move_of_a_slab_atom_Å": 0.16, "wavenumbers_cm-1": "409i 64 97 122 141 151 189 251 275 333 358 417 474 512 562 596 620 700 760 775 795 833 886 919 936 968 1009 1029 1046 1073 1112 1135 1230 1259 1272 1295 1336 1363 1369 1415 1441 1453 2891 2954 2970 2983 2992 2999 3018 3029 3036", "structure_Å": "C1 0.00 0.00 4.46; H2 0.00 -1.06 4.18; H3 0.81 0.49 3.90; H4 0.22 0.08 5.53; C5 -1.35 0.64 4.14; H6 -2.15 0.12 4.69; H7 -1.39 1.69 4.47; C8 -1.72 0.57 2.67; O9 -1.42 -0.55 2.10; C10 -0.54 2.27 1.96; H11 0.34 2.34 2.62; C12 -1.59 3.30 2.11; H13 -1.42 4.13 2.80; C14 -2.94 2.69 2.16; H15 -3.79 3.31 2.44; C16 -2.98 1.27 2.25; H17 -3.90 0.78 2.61; Ir(s) -1.68 -0.74 0.07; Ir(s) -0.28 1.64 0.08; Ir(s) -1.68 4.02 0.07; Ir(s) -3.12 1.62 0.15"}}, "run_times": ["a search for a fragment's poses with the learned potential PET-MAD (113 atoms): 934 s on 16 vCPUs (AMD EPYC).", "a search for a step's saddles with the learned potential PET-MAD (113 atoms): 1,514 s on 16 vCPUs (AMD EPYC).", "rev-vdW-DF2 search for a saddle and its ends in our DFT code, with the learned potential PET-MAD choosing the steps (113 atoms): 1,139 s on 16 vCPUs (AMD EPYC).", "rev-vdW-DF2 relaxation of a slab in our DFT code (96 atoms): 58 s on 16 vCPUs (AMD EPYC).", "rev-vdW-DF2 single point on a slab in our DFT code, with a search for lower electronic states, 3 runs (96 to 113 atoms): 37 to 810 s each on 16 vCPUs (AMD EPYC).", "r²SCAN+rVV10 single point on a slab in our DFT code, with a search for lower electronic states, 2 runs (96 to 113 atoms): 276 to 367 s each on 16 vCPUs (AMD EPYC).", "optB88-vdW single point on a slab in our DFT code, with a search for lower electronic states, 2 runs (96 to 113 atoms): 70 to 146 s each on 16 vCPUs (AMD EPYC).", "RPBE single point on a slab in our DFT code, with a search for lower electronic states, 2 runs (96 to 113 atoms): 52 to 111 s each on 16 vCPUs (AMD EPYC).", "searches for saddles and their ends with a learned potential, and not DFT (113 atoms): 12 s on one shared H100.", "rev-vdW-DF2 force constants of an adsorbate by finite differences in our DFT code, 3 runs (113 atoms): 1,171 to 1,406 s each on 16 vCPUs (AMD EPYC)."]}